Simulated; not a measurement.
{"formula": "LaFe2Al3", "space_group": "Cmcm", "property": "relaxed structure and formation energy", "method": {"name": "r²SCAN", "program": "dft", "known_error": "On magnetic metals in our tests, it missed measured formation enthalpies by 0.08 eV per atom and volumes by 2% on average. Its competing phases and elements may have used any of our builds. Put on one zero, their energies agreed within 0.13 meV per atom in nine of ten, but about one magnetic run in fifty ended in another state."}, "notes": ["A learned potential took the relaxation's first steps, and DFT finished it. No distortion of lower symmetry was looked for, except any that an order of spins or orbitals brings, so the crystal may be unstable against one.", "The hull is built from a list of measured and predicted phases of these elements, in the same method. Most of those were relaxed by a learned potential and then loosely by DFT, which in a few left the potential's cell as it was.", "In our tests the cohesive energies of 22 transition metals missed by 0.4 eV per atom on average, and a compound carries its elements' errors in proportion.", "The states at the Fermi level are averaged over about 0.1 eV.", "A label such as Al1 counts that element's sites, in the structure's order.", "The formation energy is relative to double hcp La, ferromagnetic bcc Fe and fcc Al.", "Our list of phases has no other structure of this formula, so none was compared.", "r²SCAN puts the magnetic metals Cr, Fe and Co too low in energy beside many of their compounds, so one that has been made can seem unstable, most of all where that element is among its competing phases. In our tests, the formation energies of CoSb, Co₂P, Zr₂Co, HfCo₂, FeGe, FeSi and Cr₃Si lay about 0.1 to 0.2 eV per atom above measured ones, but those of Pt's alloys with Cr or Fe (CrPt₃, FePt, FePt₃ and Fe₃Pt) lay about as far below.", "r²SCAN can give a metal moments that are too large, or that the real one lacks, and can choose the wrong order."], "caution": "Some of these results are doubtful; see the notes after them.", "structure": {"cell": {"a": 10.289, "b": 8.266, "c": 5.079}, "sites": [["La", "4c", 0, 0.1695, 0.25], ["Fe", "8e", 0.2939, 0, 0], ["Al", "4c", 0, 0.5612, 0.25], ["Al", "8g", 0.1981, 0.7705, 0.25]], "relaxed_in": "r²SCAN", "before_relaxation": {"source": "a calculated one from the Alexandria database", "space_group": "Cmcm", "cell": {"a": 10.127, "b": 8.123, "c": 5.111}, "sites": [["La", "4c", 0, 0.1563, 0.25], ["Fe", "8e", 0.2919, 0, 0], ["Al", "4c", 0, 0.5517, 0.25], ["Al", "8g", 0.1984, 0.77, 0.25]]}}, "values": {"formation_energy_eV_per_atom": -0.333, "energy_above_hull_meV_per_atom": 51, "cohesive_energy_eV_per_atom": 4.34, "band_gap_eV": 0.0, "states_at_fermi_level_per_eV_per_atom": 0.57, "unenhanced_sommerfeld_coefficient_mJ_per_K2_per_mol_of_atoms": 1.34, "density_g_per_cm3": 5.1, "volume_Å3_per_atom": 18.0, "magnetic_order": "antiferromagnetic", "kind_of_order_is_decided_in_this_method": true, "net_moment_μB_per_formula_unit": 0.0, "dimensions_of_bonding": 3, "is_polar": false, "nearest_neighbours_Å": {"Fe–Al": 2.49, "La–Al": 3.22}, "neighbours": {"La": "11 Al (9 at 3.22 to 3.38 and 2 at 3.88 Å), 8 Fe (4 at 3.57 and 4 at 3.68 Å) and 2 La at 3.78 Å", "Fe": "6 Al (2 at 2.49, 2 at 2.52 and 2 at 2.57 Å), 2 Fe at 2.54 Å and 2 La at 3.57 Å", "Al1": "4 Fe at 2.52 Å, 4 Al (2 at 2.67 and 2 at 2.73 Å) and 3 La (1 at 3.24 and 2 at 3.38 Å)", "Al2": "4 Fe (2 at 2.49 and 2 at 2.57 Å), 3 Al (1 at 2.67 and 2 at 2.78 Å) and 4 La (1 at 3.22, 2 at 3.29 and 1 at 3.88 Å)"}, "lowest_mixture_of_other_formulas": [{"formula": "Fe2Al", "space_group": "P-3m1", "share_of_atoms": 0.5, "formation_energy_eV_per_atom": -0.227, "structure_is_from": "Alexandria"}, {"formula": "LaAl2", "space_group": "Fd-3m", "share_of_atoms": 0.5, "formation_energy_eV_per_atom": -0.541, "structure_is_from": "the Materials Project"}], "energy_above_that_mixture_meV_per_atom": 51}, "notes_on_the_results": {"notes": ["The relaxed crystal is itself among the listed phases, one built by analogy with a form of LaNi₂Al₃.", "In its magnetic order, a distortion shifts atoms by up to 0.02 Å, which is averaged out in the structure that is given."]}, "run_times": {"relaxation_and_ground_state": ["The learned potential PET-OMat, first guess at the structure, which DFT may not use (12 atoms): 13 s on 4 vCPUs (AMD EPYC).", "r²SCAN single point, 2 runs (12 atoms): 11 s (200 k-points, light settings) and 15 s (48 k-points, spin-polarised) on 4 vCPUs (AMD EPYC).", "r²SCAN single point, 28 runs (spin-polarised): from 9 s (12 atoms, 200 k-points, light settings) to 49 s (24 atoms, 224 k-points) on 16 vCPUs (AMD EPYC), summing to 7.5 min.", "r²SCAN relaxation, 3 runs (spin-polarised): from 21 s (12 atoms, 192 k-points, 5 steps) to 38 s (24 atoms, 100 k-points, 6 steps) on 16 vCPUs (AMD EPYC), summing to 90 s.", "r²SCAN single point with band energies (24 atoms, 224 k-points, bands at 181 k-points, spin-polarised): 75 s on 16 vCPUs (AMD EPYC).", "Together these used 2.8 vCPU-hours."]}}